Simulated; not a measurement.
{"formula": "Y2NiSb", "space_group": "Amm2", "property": "plasma frequency and Fermi velocity", "method": {"name": "r²SCAN", "program": "The DFT code and BoltzTraP2 26.3.1", "known_error": "In our tests on 28 metals, its plasma frequencies missed the measured ones by 13% in the median and were mostly too high, most of all in the magnets Fe and FeSn, at 1.7 and 2.6 times the measured."}, "notes": ["BoltzTraP2 interpolated the bands from 369 irreducible k-points. The sums over the Fermi surface are at 300 K, without spin–orbit coupling. The plasma frequency is Drude's, unscreened. All electrons are taken to have one mean free path λ, which isn't calculated. Correlations that make electrons heavier are left out."], "caution": "The crystal's structure or ground state is in some doubt; see the notes after the results.", "values": {"plasma_frequency_eV": 2.83, "rms_fermi_velocity_1e5_m_per_s": 3.72, "resistivity_times_mean_free_path_1e-16_ohm_m2": 24.3, "lowest_plasma_frequency_eV": 2.04, "highest_plasma_frequency_eV": 3.63, "resistivity_times_mean_free_path_along_best_axis_1e-16_ohm_m2": 15.2, "resistivity_times_mean_free_path_along_worst_axis_1e-16_ohm_m2": 40.9}, "structure": {"cell": {"a": 4.166, "b": 4.154, "c": 11.06}, "sites": [["Y", "2a", 0, 0, 0], ["Y", "2b", 0.5, 0, 0.2915], ["Ni", "2a", 0, 0, 0.7407], ["Sb", "2b", 0.5, 0, 0.582]], "relaxed_in": "r²SCAN", "starting_structure": "a calculated one from the Alexandria database"}, "ground_state": {"method": "r²SCAN", "program": "dft", "energy_above_hull_meV_per_atom": 89, "magnetic_order": "none"}, "notes_on_the_results": {"notes": ["The plasma frequency is 3.63 eV along b, 2.59 along a and 2.04 along c, with a root mean square of 2.83. On their own k-mesh, these sums have 0.53 states per eV and atom at the Fermi level.", "The resistivity times λ is 15.2 × 10⁻¹⁶ Ω m² along b, 30.0 along a and 40.9 along c, with a harmonic mean of 24.3.", "The remaining notes are on the crystal's structure and ground state.", "Another structure of this formula, one built by analogy with a form of La₂NiSb, in space group Pnma, lies 83 meV per atom below the crystal."]}, "run_times": {"this_property": ["r²SCAN single point with band energies, 3 runs (4 atoms, 480 k-points): from 24 s (bands at 150 k-points) to 33 s (bands at 320 k-points) on 4 vCPUs (Intel Xeon), summing to 86 s.", "BoltzTraP2, band interpolation and Boltzmann transport, 2 runs (4 atoms, 4 bands): 3 s (150 irreducible k-points) and 4 s (369 irreducible k-points) on 4 vCPUs (AMD EPYC).", "Together these used 6.2 vCPU-minutes."]}}